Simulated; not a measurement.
{"material": "amorphous Ta₀.₉Si₀.₁O₂.₄₅ on InGaAs₂", "family": "amorphous insulators on silicon, germanium and other cubic channels", "design": {"channel": "InGaAs2", "host": "Ta", "guest": "Si", "share": 0.1, "nitrogen": 0}, "what": "one periodic stack of amorphous Ta₀.₉Si₀.₁O₂.₄₅ and InGaAs₂(001), with two interfaces", "formula": "Ga24In24Ta36As40O110Si4", "method": "A stack is periodic, with two abrupt interfaces on InGaAs₂(001), and has no native oxide, interlayer, hydrogen or fixed charge. Both of the channel's faces end in Ga and In. The insulator has just enough extra anions to take the electrons of the faces' cut bonds. The channel is an unstrained, ordered cell of eight atoms, and not a random alloy. The insulator was melted and quenched between the faces by the learned potential PET-MAD, with every mass set to 25 u, under restraints that keep the channel whole, its back bonds free of anions, the anions apart and the film unpolarised. Then r²SCAN relaxed it for up to about eight steps at one k-point, with the channel's inner planes held, and lined up the two sides by the potentials at their atoms. The insulator's edges are medians over 6 cells of the glass alone, which PET-MAD quenched and r²SCAN relaxed. They are from PBE0 with 1/ε∞ of exact exchange, in one snapshot of PET-MAD's zero-point and 300 K vibrations. The channel's edges are HSE06's at r²SCAN's lattice, with the valence edge raised as spin–orbit coupling raises r²SCAN's. The code is our DFT code, but for the channel's lattice and spin–orbit shift and the glass's ε∞, which are VASP's.", "check_against_measurements": {"summary": "This method failed its check, against internal photoemission from one group on 12 channels and photoemission from seven groups on silicon. Between channels, a change in the insulator's conduction edge over the channel's valence edge was 0.68 eV off (root mean square), where 0.5 was allowed and predicting no change gives 0.70. A change of insulator was 0.69 eV off for electrons, against 0.64, and 0.87 for holes, against 0.92. Without silica, both were about twice as far off as predicting no change. Against internal photoemission, the conduction edges of insulators other than silica lay 0.5 eV too low on silicon, on average, and 0.5 eV too high on germanium. Barriers for holes were 0.7 eV too high on average, and Al₂O₃'s and HfO₂'s on silicon 0.9 to 2.3 eV too high. Nine of the alloy channels weren't compared, SiGe among them. The channel's gap, which the barrier for electrons subtracts, is unchecked, as are the density, the permittivity and the bonds.", "properties": {}}, "caveats": ["The potential feels no long-range field, and it sets where the ions near the interface end up, and so the interface's dipole. Melting eight pairs again in r²SCAN moved their mean barriers by up to 0.7 eV, and the standard errors leave that out.", "A stack has a gap if r²SCAN gives it over 0.3 eV at its one k-point. The others are averaged in, and the mean is unsound if they are the majority.", "By our own rule, a cell is partly crystallised if its cations' strongest Bragg peak is over half a perfect crystal's. Glassy ones have 0.15 to 0.4 of it, and some lie between.", "The hybrid's gaps of these glasses can miss those of real films by about 2 eV either way. Silica's is 9.9 eV against a measured 8.9 (Afanas'ev and Stesmans, 2000)."], "this_stack": {"electron_barrier_ev": 2.281, "hole_barrier_ev": 2.988, "r2scan_gap_at_one_k_point_ev": 1.57}, "mean_of_all_stacks": {"electron_barrier_ev": 1.94, "hole_barrier_ev": 3.328, "percent_with_a_gap": 100.0}, "partly_crystallised": false, "strongest_bragg_peak_of_the_cations": 0.211, "mean_atom_of_the_channel_faces": {"bonds_to_insulator_anions": 2.0, "bonds_to_insulator_cations": 0.062, "bonds_along_the_face": 0.0, "share_with_under_four_bonds": 0.062}, "largest_force_left_ev_angstrom": 0.05, "quench_ps": 13.8, "structure_from_learned_potential": {"lattice_angstrom": [[11.782, 0.0, 0.0], [0.0, 11.782, 0.0], [0.0, 0.0, 33.222]], "sites_fractional": [["Ga", 0.0527, 0.0017, 0.4393], ["In", 0.2903, 0.2816, 0.4432], ["Ga", 0.9607, 0.4942, 0.4495], ["In", 0.2864, 0.7533, 0.4467], ["Ga", 0.4857, 0.9848, 0.4242], ["In", 0.7747, 0.2666, 0.4475], ["Ga", 0.5164, 0.4939, 0.4411], ["In", 0.7183, 0.7042, 0.4482], ["As", 0.1163, 0.3861, 0.4077], ["As", 0.3775, 0.1344, 0.391], ["As", 0.1353, 0.8542, 0.398], ["As", 0.3946, 0.6187, 0.3987], ["As", 0.6237, 0.3613, 0.3986], ["As", 0.906, 0.1284, 0.404], ["As", 0.6268, 0.8612, 0.3977], ["As", 0.8783, 0.6257, 0.3996], ["Ga", 0.0056, 0.2554, 0.3574], ["In", 0.2453, 0.9955, 0.3524], ["Ga", 0.9991, 0.748, 0.3554], ["In", 0.2472, 0.5011, 0.3565], ["Ga", 0.5049, 0.2528, 0.352], ["In", 0.762, 0.0067, 0.3576], ["Ga", 0.5019, 0.7486, 0.3535], ["In", 0.7487, 0.4976, 0.3547], ["As", 0.1151, 0.125, 0.3103], ["As", 0.385, 0.375, 0.3103], ["As", 0.1151, 0.625, 0.3103], ["As", 0.385, 0.875, 0.3103], ["As", 0.6151, 0.125, 0.3103], ["As", 0.885, 0.375, 0.3103], ["As", 0.6151, 0.625, 0.3103], ["As", 0.885, 0.875, 0.3103], ["Ga", 0.0, 0.0, 0.266], ["In", 0.25, 0.25, 0.266], ["Ga", 0.0, 0.5, 0.266], ["In", 0.25, 0.75, 0.266], ["Ga", 0.5, 0.0, 0.266], ["In", 0.75, 0.25, 0.266], ["Ga", 0.5, 0.5, 0.266], ["In", 0.75, 0.75, 0.266], ["As", 0.1151, 0.375, 0.2216], ["As", 0.385, 0.125, 0.2216], ["As", 0.1151, 0.875, 0.2216], ["As", 0.385, 0.625, 0.2216], ["As", 0.6151, 0.375, 0.2216], ["As", 0.885, 0.125, 0.2216], ["As", 0.6151, 0.875, 0.2216], ["As", 0.885, 0.625, 0.2216], ["Ga", 0.0, 0.25, 0.1773], ["In", 0.25, 0.0, 0.1773], ["Ga", 0.0, 0.75, 0.1773], ["In", 0.25, 0.5, 0.1773], ["Ga", 0.5, 0.25, 0.1773], ["In", 0.75, 0.0, 0.1773], ["Ga", 0.5, 0.75, 0.1773], ["In", 0.75, 0.5, 0.1773], ["As", 0.1151, 0.125, 0.133], ["As", 0.385, 0.375, 0.133], ["As", 0.1151, 0.625, 0.133], ["As", 0.385, 0.875, 0.133], ["As", 0.6151, 0.125, 0.133], ["As", 0.885, 0.375, 0.133], ["As", 0.6151, 0.625, 0.133], ["As", 0.885, 0.875, 0.133], ["Ga", 0.9947, 0.0027, 0.088], ["In", 0.2474, 0.2513, 0.0877], ["Ga", 0.9973, 0.4981, 0.0874], ["In", 0.2464, 0.7556, 0.0889], ["Ga", 0.4954, 0.0038, 0.0924], ["In", 0.7531, 0.2518, 0.0858], ["Ga", 0.498, 0.5031, 0.0909], ["In", 0.7594, 0.7443, 0.0889], ["As", 0.1095, 0.3727, 0.0419], ["As", 0.3899, 0.1252, 0.0471], ["As", 0.1267, 0.8962, 0.0467], ["As", 0.3732, 0.6158, 0.0466], ["As", 0.6214, 0.3973, 0.0457], ["As", 0.8808, 0.1217, 0.038], ["As", 0.6142, 0.879, 0.0528], ["As", 0.8883, 0.6229, 0.0397], ["Ga", 0.0337, 0.221, 0.9963], ["In", 0.2629, 0.0203, 0.9939], ["Ga", 0.0386, 0.7405, 0.0093], ["In", 0.2416, 0.4968, 0.9965], ["Ga", 0.4867, 0.2807, 0.0105], ["In", 0.7133, 0.0046, 0.0001], ["Ga", 0.5186, 0.7308, 0.0169], ["In", 0.7177, 0.5421, 0.9942], ["O", 0.2546, 0.5799, 0.5945], ["O", 0.575, 0.2215, 0.9705], ["O", 0.092, 0.1604, 0.6404], ["Ta", 0.7219, 0.6878, 0.6655], ["Ta", 0.781, 0.0918, 0.7014], ["O", 0.5775, 0.509, 0.8546], ["Ta", 0.0596, 0.9296, 0.8574], ["O", 0.2945, 0.7033, 0.7287], ["O", 0.2785, 0.9635, 0.5379], ["O", 0.8158, 0.8921, 0.6032], ["Ta", 0.8744, 0.3851, 0.7322], ["O", 0.826, 0.0931, 0.7692], ["Ta", 0.0593, 0.008, 0.6563], ["O", 0.6365, 0.1315, 0.7317], ["O", 0.6279, 0.6165, 0.7061], ["O", 0.7594, 0.9399, 0.725], ["Ta", 0.7188, 0.4848, 0.8826], ["O", 0.2051, 0.2219, 0.7087], ["O", 0.7345, 0.6586, 0.8718], ["O", 0.1787, 0.6528, 0.9008], ["O", 0.569, 0.1396, 0.8966], ["O", 0.3377, 0.8001, 0.5855], ["O", 0.0904, 0.4835, 0.8538], ["O", 0.4661, 0.2261, 0.5712], ["O", 0.9926, 0.0375, 0.9096], ["O", 0.0197, 0.342, 0.7131], ["O", 0.1209, 0.8334, 0.8197], ["O", 0.8109, 0.2504, 0.7097], ["O", 0.3119, 0.0533, 0.6098], ["O", 0.4186, 0.395, 0.4713], ["O", 0.0913, 0.6249, 0.6849], ["O", 0.16, 0.6559, 0.9835], ["O", 0.7116, 0.0682, 0.6524], ["O", 0.8694, 0.3906, 0.4705], ["O", 0.6697, 0.8325, 0.6569], ["O", 0.9202, 0.9916, 0.8203], ["Ta", 0.8749, 0.4723, 0.6265], ["O", 0.6612, 0.9501, 0.8027], ["Si", 0.9336, 0.8887, 0.5782], ["O", 0.8951, 0.2894, 0.786], ["O", 0.5772, 0.3611, 0.7147], ["O", 0.1863, 0.2408, 0.8959], ["O", 0.3894, 0.3279, 0.7512], ["O", 0.9799, 0.2658, 0.9453], ["O", 0.3891, 0.0908, 0.7265], ["O", 0.3718, 0.9104, 0.4575], ["O", 0.3762, 0.5799, 0.881], ["Ta", 0.6318, 0.0663, 0.5115], ["O", 0.0354, 0.8183, 0.9595], ["Ta", 0.9767, 0.1486, 0.8019], ["O", 0.9323, 0.0559, 0.6853], ["O", 0.9429, 0.5207, 0.5756], ["O", 0.8128, 0.7646, 0.5001], ["Ta", 0.2323, 0.5725, 0.7047], ["Si", 0.6919, 0.1908, 0.8849], ["O", 0.6875, 0.2055, 0.4985], ["Ta", 0.976, 0.4139, 0.8201], ["O", 0.8376, 0.4698, 0.6856], ["O", 0.1606, 0.1526, 0.9729], ["O", 0.3577, 0.3443, 0.9852], ["Ta", 0.4099, 0.1769, 0.6215], ["Ta", 0.6652, 0.9501, 0.6131], ["O", 0.9074, 0.9524, 0.5359], ["Ta", 0.1132, 0.2986, 0.6698], ["O", 0.3398, 0.2047, 0.5009], ["Ta", 0.3107, 0.2739, 0.9331], ["Ta", 0.2256, 0.7745, 0.7774], ["O", 0.4919, 0.5342, 0.7783], ["O", 0.5528, 0.86, 0.5856], ["O", 0.0241, 0.8449, 0.6721], ["Ta", 0.8379, 0.9145, 0.7737], ["O", 0.518, 0.175, 0.7889], ["Ta", 0.6039, 0.4943, 0.7405], ["Ta", 0.488, 0.2175, 0.7293], ["O", 0.9618, 0.7574, 0.5651], ["O", 0.065, 0.1019, 0.7611], ["O", 0.7396, 0.4577, 0.7633], ["O", 0.2659, 0.1819, 0.7866], ["O", 0.2847, 0.6912, 0.5054], ["Si", 0.8527, 0.8982, 0.4958], ["O", 0.7003, 0.3254, 0.8911], ["O", 0.513, 0.0366, 0.6191], ["Ta", 0.6163, 0.5211, 0.58], ["Ta", 0.0364, 0.1924, 0.9004], ["O", 0.2954, 0.2934, 0.6244], ["O", 0.1013, 0.3091, 0.8013], ["O", 0.7086, 0.8991, 0.8824], ["Ta", 0.2339, 0.0822, 0.742], ["O", 0.4847, 0.4472, 0.6136], ["O", 0.7321, 0.9651, 0.4857], ["O", 0.2164, 0.4686, 0.7473], ["Ta", 0.3384, 0.6651, 0.5569], ["O", 0.7933, 0.7771, 0.8009], ["O", 0.1837, 0.0553, 0.467], ["O", 0.6272, 0.6216, 0.6247], ["O", 0.4748, 0.0193, 0.535], ["Ta", 0.6568, 0.1031, 0.7912], ["O", 0.1701, 0.8907, 0.8961], ["Ta", 0.2287, 0.5118, 0.8829], ["O", 0.8476, 0.635, 0.6339], ["Ta", 0.8923, 0.6314, 0.5395], ["O", 0.3027, 0.4389, 0.8286], ["O", 0.602, 0.5936, 0.4683], ["O", 0.0956, 0.6996, 0.7574], ["O", 0.0347, 0.9509, 0.6022], ["O", 0.9682, 0.8682, 0.7497], ["O", 0.0899, 0.0884, 0.8438], ["O", 0.9749, 0.589, 0.4946], ["O", 0.2218, 0.4385, 0.9333], ["Ta", 0.8399, 0.9578, 0.9104], ["O", 0.7512, 0.5102, 0.9354], ["Si", 0.5278, 0.1176, 0.943], ["O", 0.2874, 0.8616, 0.9661], ["O", 0.4777, 0.2149, 0.6704], ["O", 0.5128, 0.0728, 0.4688], ["O", 0.7856, 0.1135, 0.9088], ["Ta", 0.6898, 0.7826, 0.8444], ["O", 0.9326, 0.8503, 0.8805], ["O", 0.1957, 0.4375, 0.663], ["O", 0.3298, 0.4184, 0.5555], ["O", 0.9594, 0.4902, 0.7723], ["O", 0.8183, 0.9118, 0.9612], ["O", 0.736, 0.5921, 0.5486], ["O", 0.9864, 0.3623, 0.6352], ["O", 0.7176, 0.1707, 0.8372], ["O", 0.5686, 0.4108, 0.5376], ["Ta", 0.432, 0.3357, 0.5284], ["O", 0.9419, 0.9116, 0.4604], ["O", 0.6839, 0.0434, 0.5645], ["O", 0.36, 0.5546, 0.6694], ["O", 0.5415, 0.7302, 0.8329], ["Ta", 0.4111, 0.9457, 0.5811], ["O", 0.2558, 0.9271, 0.7648], ["O", 0.1801, 0.003, 0.692], ["Ta", 0.256, 0.3464, 0.7846], ["Ta", 0.4527, 0.5939, 0.8312], ["O", 0.5773, 0.0017, 0.9609], ["O", 0.3859, 0.1255, 0.9439], ["Ta", 0.1756, 0.7804, 0.9389], ["O", 0.4861, 0.6189, 0.557], ["O", 0.8434, 0.7045, 0.7083], ["Ta", 0.3276, 0.0371, 0.4934], ["O", 0.7363, 0.4243, 0.6049], ["O", 0.3236, 0.6891, 0.8107], ["O", 0.6075, 0.6694, 0.9809], ["Ta", 0.9965, 0.7401, 0.7112], ["Ta", 0.3305, 0.4574, 0.6226], ["O", 0.9576, 0.2569, 0.8569], ["O", 0.4062, 0.3316, 0.8993], ["O", 0.8491, 0.4673, 0.8506]]}, "structure_after_r2scan": {"lattice_angstrom": [[11.782, 0.0, 0.0], [0.0, 11.782, 0.0], [0.0, 0.0, 33.222]], "sites_fractional": [["Ga", 0.0472, 0.0021, 0.4381], ["In", 0.2865, 0.2765, 0.4406], ["Ga", 0.9607, 0.495, 0.4476], ["In", 0.2826, 0.7518, 0.4481], ["Ga", 0.4798, 0.9852, 0.4233], ["In", 0.7741, 0.2687, 0.4469], ["Ga", 0.5162, 0.4928, 0.4375], ["In", 0.7138, 0.7036, 0.4466], ["As", 0.1153, 0.384, 0.4067], ["As", 0.3747, 0.1329, 0.3887], ["As", 0.1314, 0.8511, 0.3987], ["As", 0.392, 0.6214, 0.3982], ["As", 0.6242, 0.3588, 0.3969], ["As", 0.9045, 0.1305, 0.403], ["As", 0.6232, 0.8619, 0.3977], ["As", 0.877, 0.6276, 0.3989], ["Ga", 0.0054, 0.2561, 0.3566], ["In", 0.2411, 0.9908, 0.3523], ["Ga", 0.9977, 0.7474, 0.3549], ["In", 0.2468, 0.5005, 0.3563], ["Ga", 0.5042, 0.2519, 0.3512], ["In", 0.7605, 0.0061, 0.3579], ["Ga", 0.5007, 0.7486, 0.3531], ["In", 0.7491, 0.4976, 0.3545], ["As", 0.1151, 0.125, 0.3103], ["As", 0.385, 0.375, 0.3103], ["As", 0.1151, 0.625, 0.3103], ["As", 0.385, 0.875, 0.3103], ["As", 0.6151, 0.125, 0.3103], ["As", 0.885, 0.375, 0.3103], ["As", 0.6151, 0.625, 0.3103], ["As", 0.885, 0.875, 0.3103], ["Ga", 0.0, 0.0, 0.266], ["In", 0.25, 0.25, 0.266], ["Ga", 0.0, 0.5, 0.266], ["In", 0.25, 0.75, 0.266], ["Ga", 0.5, 0.0, 0.266], ["In", 0.75, 0.25, 0.266], ["Ga", 0.5, 0.5, 0.266], ["In", 0.75, 0.75, 0.266], ["As", 0.1151, 0.375, 0.2216], ["As", 0.385, 0.125, 0.2216], ["As", 0.1151, 0.875, 0.2216], ["As", 0.385, 0.625, 0.2216], ["As", 0.6151, 0.375, 0.2216], ["As", 0.885, 0.125, 0.2216], ["As", 0.6151, 0.875, 0.2216], ["As", 0.885, 0.625, 0.2216], ["Ga", 0.0, 0.25, 0.1773], ["In", 0.25, 0.0, 0.1773], ["Ga", 0.0, 0.75, 0.1773], ["In", 0.25, 0.5, 0.1773], ["Ga", 0.5, 0.25, 0.1773], ["In", 0.75, 0.0, 0.1773], ["Ga", 0.5, 0.75, 0.1773], ["In", 0.75, 0.5, 0.1773], ["As", 0.1151, 0.125, 0.133], ["As", 0.385, 0.375, 0.133], ["As", 0.1151, 0.625, 0.133], ["As", 0.385, 0.875, 0.133], ["As", 0.6151, 0.125, 0.133], ["As", 0.885, 0.375, 0.133], ["As", 0.6151, 0.625, 0.133], ["As", 0.885, 0.875, 0.133], ["Ga", 0.992, 0.0049, 0.0887], ["In", 0.249, 0.2491, 0.0874], ["Ga", 0.9953, 0.4994, 0.0881], ["In", 0.2462, 0.755, 0.0885], ["Ga", 0.4956, 0.0034, 0.0918], ["In", 0.7517, 0.2525, 0.0863], ["Ga", 0.4967, 0.5044, 0.0907], ["In", 0.757, 0.7455, 0.0888], ["As", 0.1052, 0.3714, 0.0441], ["As", 0.3881, 0.12, 0.0451], ["As", 0.114, 0.8889, 0.0465], ["As", 0.3688, 0.6124, 0.0458], ["As", 0.6182, 0.3956, 0.0458], ["As", 0.8793, 0.1212, 0.0386], ["As", 0.6099, 0.876, 0.0513], ["As", 0.8824, 0.6194, 0.04], ["Ga", 0.0319, 0.223, 0.9977], ["In", 0.2497, 0.005, 0.9973], ["Ga", 0.0267, 0.736, 0.007], ["In", 0.2297, 0.4944, 0.9966], ["Ga", 0.4812, 0.2822, 0.01], ["In", 0.7122, 0.0059, 0.0012], ["Ga", 0.5144, 0.726, 0.0162], ["In", 0.7142, 0.5385, 0.9937], ["O", 0.2782, 0.5729, 0.6041], ["O", 0.5706, 0.243, 0.9675], ["O", 0.0936, 0.164, 0.6375], ["Ta", 0.7155, 0.6925, 0.6624], ["Ta", 0.7765, 0.0959, 0.6975], ["O", 0.582, 0.5198, 0.8546], ["Ta", 0.0475, 0.9207, 0.8539], ["O", 0.2982, 0.7072, 0.7274], ["O", 0.2714, 0.9588, 0.5358], ["O", 0.8067, 0.8985, 0.6001], ["Ta", 0.8712, 0.3867, 0.7305], ["O", 0.8214, 0.0928, 0.7648], ["Ta", 0.0548, 0.0124, 0.6517], ["O", 0.6302, 0.1266, 0.7277], ["O", 0.6218, 0.6163, 0.7016], ["O", 0.761, 0.9414, 0.7199], ["Ta", 0.7237, 0.494, 0.8814], ["O", 0.1969, 0.2214, 0.7086], ["O", 0.7392, 0.667, 0.8707], ["O", 0.1934, 0.6248, 0.9065], ["O", 0.5764, 0.1502, 0.8952], ["O", 0.3395, 0.7865, 0.5805], ["O", 0.094, 0.4628, 0.8546], ["O", 0.4357, 0.2378, 0.5699], ["O", 0.9898, 0.0224, 0.9094], ["O", 0.0131, 0.3374, 0.7099], ["O", 0.1083, 0.8301, 0.8141], ["O", 0.8024, 0.2539, 0.7074], ["O", 0.2975, 0.0477, 0.6084], ["O", 0.4217, 0.3869, 0.4661], ["O", 0.0807, 0.6248, 0.6807], ["O", 0.1539, 0.6543, 0.9868], ["O", 0.7028, 0.0752, 0.6492], ["O", 0.8691, 0.3928, 0.4694], ["O", 0.6619, 0.837, 0.6543], ["O", 0.9133, 0.9874, 0.815], ["Ta", 0.8775, 0.4793, 0.6244], ["O", 0.6607, 0.9501, 0.8], ["Si", 0.924, 0.8941, 0.5749], ["O", 0.8861, 0.2892, 0.7837], ["O", 0.5695, 0.3589, 0.7121], ["O", 0.1623, 0.2179, 0.9006], ["O", 0.3809, 0.3214, 0.7477], ["O", 0.9685, 0.2485, 0.9472], ["O", 0.3834, 0.0867, 0.7215], ["O", 0.3668, 0.9109, 0.4567], ["O", 0.3694, 0.5659, 0.8729], ["Ta", 0.6225, 0.0688, 0.5095], ["O", 0.0217, 0.796, 0.9548], ["Ta", 0.9723, 0.1473, 0.7977], ["O", 0.9281, 0.0626, 0.6802], ["O", 0.9449, 0.5273, 0.5734], ["O", 0.8067, 0.7663, 0.4985], ["Ta", 0.2121, 0.5757, 0.711], ["Si", 0.6981, 0.1979, 0.8808], ["O", 0.681, 0.2061, 0.4961], ["Ta", 0.9742, 0.4075, 0.8196], ["O", 0.8423, 0.4725, 0.6832], ["O", 0.1716, 0.1631, 0.9787], ["O", 0.3485, 0.3416, 0.9859], ["Ta", 0.3925, 0.1747, 0.6191], ["Ta", 0.6551, 0.9561, 0.6104], ["O", 0.8986, 0.957, 0.5324], ["Ta", 0.1141, 0.3033, 0.6671], ["O", 0.3285, 0.2092, 0.4993], ["Ta", 0.2832, 0.2633, 0.9387], ["Ta", 0.2264, 0.774, 0.7747], ["O", 0.4905, 0.5364, 0.7783], ["O", 0.5469, 0.8636, 0.5827], ["O", 0.015, 0.8482, 0.6675], ["Ta", 0.8372, 0.9114, 0.7688], ["O", 0.5146, 0.1721, 0.7851], ["Ta", 0.5923, 0.4955, 0.7363], ["Ta", 0.4818, 0.2144, 0.7256], ["O", 0.9543, 0.7631, 0.5627], ["O", 0.0592, 0.094, 0.7575], ["O", 0.7306, 0.4622, 0.7575], ["O", 0.2614, 0.1658, 0.7847], ["O", 0.2849, 0.6823, 0.5054], ["Si", 0.8427, 0.9004, 0.4929], ["O", 0.7077, 0.332, 0.8875], ["O", 0.4998, 0.0394, 0.616], ["Ta", 0.6176, 0.5205, 0.5771], ["Ta", 0.0105, 0.1818, 0.8989], ["O", 0.2841, 0.3022, 0.6287], ["O", 0.09, 0.2915, 0.7984], ["O", 0.6968, 0.9096, 0.8818], ["Ta", 0.229, 0.0768, 0.7379], ["O", 0.4873, 0.4508, 0.6137], ["O", 0.7201, 0.9648, 0.4837], ["O", 0.2022, 0.4684, 0.7516], ["Ta", 0.3434, 0.6404, 0.555], ["O", 0.7901, 0.7775, 0.7968], ["O", 0.1783, 0.0562, 0.4658], ["O", 0.6269, 0.6264, 0.6203], ["O", 0.4649, 0.0217, 0.5341], ["Ta", 0.6547, 0.1023, 0.7875], ["O", 0.1523, 0.8646, 0.8915], ["Ta", 0.2349, 0.4762, 0.8845], ["O", 0.8449, 0.6407, 0.6318], ["Ta", 0.8908, 0.6347, 0.5365], ["O", 0.2899, 0.4045, 0.8271], ["O", 0.6039, 0.5868, 0.4661], ["O", 0.103, 0.6855, 0.7504], ["O", 0.0265, 0.9573, 0.5979], ["O", 0.9718, 0.8619, 0.7473], ["O", 0.0738, 0.0828, 0.8427], ["O", 0.9748, 0.5925, 0.4922], ["O", 0.1895, 0.4209, 0.9387], ["Ta", 0.832, 0.9565, 0.9094], ["O", 0.7537, 0.5147, 0.9346], ["Si", 0.531, 0.1344, 0.9413], ["O", 0.273, 0.8568, 0.9626], ["O", 0.4672, 0.2172, 0.6667], ["O", 0.5007, 0.0771, 0.4679], ["O", 0.7977, 0.1205, 0.903], ["Ta", 0.6959, 0.7917, 0.8431], ["O", 0.912, 0.8483, 0.8752], ["O", 0.1917, 0.4473, 0.6694], ["O", 0.3297, 0.46, 0.5405], ["O", 0.958, 0.4849, 0.7711], ["O", 0.8113, 0.9135, 0.9606], ["O", 0.7368, 0.5862, 0.5447], ["O", 0.9938, 0.3715, 0.6327], ["O", 0.7145, 0.1741, 0.8331], ["O", 0.563, 0.4069, 0.5366], ["Ta", 0.4217, 0.3468, 0.5243], ["O", 0.9297, 0.9145, 0.4568], ["O", 0.675, 0.0502, 0.5625], ["O", 0.3678, 0.5379, 0.6857], ["O", 0.5472, 0.7406, 0.8336], ["Ta", 0.398, 0.9389, 0.5786], ["O", 0.2537, 0.9248, 0.7617], ["O", 0.1745, 0.9995, 0.6879], ["Ta", 0.2466, 0.3296, 0.7819], ["Ta", 0.4593, 0.605, 0.8294], ["O", 0.5801, 0.021, 0.9613], ["O", 0.3893, 0.139, 0.94], ["Ta", 0.168, 0.7621, 0.9368], ["O", 0.4969, 0.6222, 0.5527], ["O", 0.8365, 0.7092, 0.7056], ["Ta", 0.3223, 0.0388, 0.4923], ["O", 0.74, 0.4277, 0.6032], ["O", 0.3293, 0.7002, 0.8088], ["O", 0.6014, 0.6627, 0.9801], ["Ta", 0.9905, 0.7418, 0.7061], ["Ta", 0.3439, 0.4621, 0.6365], ["O", 0.9446, 0.2575, 0.8545], ["O", 0.3464, 0.3494, 0.8981], ["O", 0.8532, 0.4756, 0.8487]]}, "definitions": "The barrier for holes is the channel's valence edge less the insulator's, and that for electrons is the insulator's conduction edge less the channel's. By our own rule, the glass's valence edge passes over one filled level for every 20 anions, which in oxides usually puts it 0.2 to 0.7 eV under the highest, and with nitrogen can put it further. Its conduction edge passes over up to as many empty levels that are spread over fewer than ten atoms.", "run_times": ["r²SCAN and HSE06 on the channel's crystal in our DFT code (8 atoms): 279 s on 16 vCPUs (AMD EPYC).", "melt, quench and vibrations of the glass with PET-MAD, 6 runs (100 atoms): 1,555 to 1,980 s each on 4 vCPUs (AMD EPYC).", "r²SCAN relaxation of the glass in our DFT code, 6 runs (100 atoms): 198 to 371 s each on 16 vCPUs (AMD EPYC, Intel Xeon).", "levels of the glass in our DFT code, once with HSE06 and twice with dielectric-dependent PBE0, 6 runs (100 atoms): 230 to 503 s each on 16 vCPUs (AMD EPYC, Intel Xeon).", "melt and quench of the insulator on the channel with PET-MAD, 10 runs (238 atoms): 548 to 1,627 s each on 16 vCPUs (AMD EPYC, Intel Xeon).", "r²SCAN relaxation of the stack in our DFT code, 10 runs (238 atoms): 249 to 848 s each on 16 vCPUs (AMD EPYC, Intel Xeon)."]}